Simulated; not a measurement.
{"material": "amorphous Ge₂₅Sb₁₅Te₆₀", "family": "infrared chalcogenide glasses", "design": {"base": "Te", "second": "Sb", "second_percent": 15, "third": "Ge", "third_percent": 25, "fourth": null, "fourth_percent": 0}, "nominal_atomic_percent": {"Ge": 25.0, "Sb": 15.0, "Te": 60.0}, "method": "One cell of this glass, which learned potentials quenched from the melt and DFT then relaxed. One cell's values scatter about the glass's. The melts were cooled under a load, which was chosen to bring six trial glasses near their measured densities. So fast a quench leaves more disorder than a real glass has, and the composition may really crystallise or unmix. VASP then calculated the cells in r²SCAN+rVV10 at one k-point, without spin. A cell counts as relaxed if no force is over 0.15 eV/Å. A learned potential proposes how the ions follow a strain or a field, and directions in which it slides are pinned. That can leave one cell's modulus a fifth too high. The moduli are Voigt's averages, an upper bound. Neighbours are counted within 0.4 Å of the sum of their covalent radii but not across four-membered rings, and their means are over the atoms. The mean bond length averages each kind of bond's median. The formation energy is from the elements' crystals and molecules, whose runs had their own cutoff and k-meshes, with no correction. The electrons' responses are plain r²SCAN's. The spectrum is of independent electrons on a finer mesh, with the empty bands raised by HSE06's shift. Tauc's line is fitted where α is 100,000 to 400,000 per cm. The index is at 1550 nm, from that spectrum alone. The index leaves out the defects' absorption, below the Tauc gap or under 0.25 eV in r²SCAN. A nearly gapless cell's index can be a fifth from the others'.", "check_against_measurements": {"summary": "Against measurements on chalcogenide films and glasses, this method's mean error, and its root-mean-square error in a change, were: density 3% low and 4% (32 cases, and 1 with no value); Young's modulus 14% low and 20% (32 cases); index 7% high and 11% (18 cases); dielectric constant κ 4% high and 24% (8 cases, and 2 with no value); Tauc gap 22% low and 29% (27 cases). Over amorphous materials of all sorts, they were 1% high and 2% for 50 bond lengths, and 1% high and 13% for 53 coordination numbers. Between like materials the Tauc gap did no better than predicting no change. There were too few cases to judge dielectric constant κ. No formation energy or thermal conductivity was compared.", "properties": {"density": {"bar": "met", "least_change_taken_as_resolved": "10%"}, "Young's modulus": {"bar": "missed, with an error in a change of 20%, against a bar of 13% and 44% for predicting no change", "least_change_taken_as_resolved": "22%"}, "refractive index": {"bar": "missed, with an error in a change of 11%, against a bar of 3.5% and 22% for predicting no change", "least_change_taken_as_resolved": "13%"}, "mean bond length": {"bar": "missed, with an error in a change of 2.7% among films, against a bar of 2% and 22% for predicting no change", "least_change_taken_as_resolved": "4%"}, "mean coordination number": {"bar": "missed, with an error in a change of 13% (15% among films), against a bar of 10% and 69% for predicting no change", "least_change_taken_as_resolved": "17%"}}, "failed": {"Tauc gap, between like materials": "an error in a change of 29%, against a bar of 9% and 24% for predicting no change"}}, "atoms_in_the_cell": {"Ge": 26, "Sb": 16, "Te": 62}, "density_g_per_cm3": 5.5, "youngs_modulus_gpa": 20.839, "mean_coordination": 2.731, "mean_bond_length_angstrom": 2.75, "formation_energy_ev_per_atom": 0.039, "bulk_modulus_gpa": 16.209, "shear_modulus_gpa": 8.104, "failures": [], "structure_from_the_learned_potential": {"cubic_cell_side_angstrom": 15.102, "positions_angstrom": {"Ge": [[13.804, 1.993, 5.488], [8.015, 14.912, 0.135], [11.067, 4.272, 5.761], [14.856, 0.619, 0.53], [11.332, 12.264, 4.56], [1.994, 6.798, 2.72], [5.126, 4.763, 10.618], [7.919, 6.361, 11.911], [4.886, 11.953, 11.911], [13.927, 5.726, 7.253], [8.713, 12.09, 5.11], [5.866, 12.691, 2.397], [6.127, 14.369, 12.392], [14.34, 8.69, 5.128], [2.026, 7.34, 11.449], [13.551, 0.065, 2.588], [6.58, 2.76, 9.68], [9.621, 5.384, 9.019], [7.819, 8.196, 4.859], [2.834, 2.262, 2.438], [3.056, 2.532, 9.104], [0.737, 4.621, 8.419], [8.79, 8.457, 12.807], [10.791, 1.38, 8.825], [10.933, 8.16, 14.035], [13.437, 7.076, 10.974]], "Sb": [[5.738, 3.609, 5.288], [7.923, 2.886, 13.481], [11.575, 14.06, 11.656], [1.415, 11.524, 8.698], [4.934, 12.304, 6.431], [13.127, 13.251, 6.353], [7.797, 4.087, 1.467], [15.036, 0.693, 11.663], [4.645, 5.591, 3.45], [11.037, 9.023, 7.252], [3.596, 9.595, 14.862], [13.856, 4.239, 1.866], [3.328, 9.3, 5.853], [14.725, 8.877, 14.29], [6.436, 9.756, 9.542], [1.212, 10.728, 2.637]], "Te": [[0.566, 1.983, 8.438], [4.119, 1.425, 4.558], [14.648, 8.432, 2.224], [3.189, 2.881, 11.679], [11.757, 10.609, 14.088], [5.156, 9.163, 12.091], [11.51, 0.505, 6.199], [9.748, 13.887, 9.357], [7.089, 6.603, 9.45], [0.95, 3.672, 3.602], [13.22, 5.711, 4.75], [10.982, 8.076, 10.246], [6.035, 12.567, 9.563], [9.953, 1.517, 15.036], [2.712, 14.942, 11.536], [0.29, 5.12, 11.002], [2.654, 13.716, 7.405], [14.221, 14.018, 13.789], [11.845, 1.707, 11.536], [11.888, 13.212, 2.131], [9.021, 10.19, 10.855], [3.612, 9.145, 2.649], [1.843, 7.037, 14.196], [12.198, 2.249, 3.153], [0.11, 14.901, 4.55], [1.354, 11.274, 14.692], [7.899, 1.043, 11.206], [3.762, 12.933, 3.875], [12.223, 4.079, 8.351], [7.188, 14.074, 6.059], [2.212, 12.114, 11.43], [5.053, 1.055, 8.385], [9.578, 10.769, 0.949], [7.659, 14.553, 2.694], [6.878, 6.712, 2.166], [5.758, 0.962, 14.542], [11.596, 11.838, 8.436], [11.6, 9.663, 4.4], [8.528, 2.979, 7.899], [15.047, 9.205, 11.319], [0.549, 11.014, 5.569], [1.641, 7.056, 5.427], [5.89, 5.406, 13.203], [4.836, 12.403, 0.057], [10.499, 4.851, 1.042], [9.813, 4.603, 11.902], [12.88, 6.454, 13.588], [8.469, 13.267, 13.27], [13.974, 8.241, 7.909], [10.284, 7.609, 1.414], [14.396, 2.932, 14.564], [3.19, 9.305, 8.686], [3.297, 4.875, 7.904], [8.257, 10.143, 6.912], [2.275, 0.201, 0.942], [5.542, 7.351, 6.036], [9.619, 6.504, 6.377], [7.276, 9.81, 14.387], [8.22, 3.079, 4.08], [7.357, 10.653, 3.209], [4.273, 3.925, 1.088], [13.98, 13.77, 10.003]]}}, "structure_relaxed_by_dft": {"cubic_cell_side_angstrom": 15.251, "positions_angstrom": {"Ge": [[13.879, 1.984, 5.481], [7.944, 15.178, 0.101], [11.112, 4.422, 5.824], [15.089, 0.478, 0.546], [11.419, 12.435, 4.647], [1.863, 7.062, 2.668], [5.053, 4.848, 10.704], [7.913, 6.41, 12.046], [4.848, 12.042, 12.071], [14.082, 5.741, 7.165], [8.851, 12.264, 5.244], [5.944, 12.728, 2.427], [6.284, 14.515, 12.387], [14.458, 8.695, 5.19], [2.09, 7.126, 11.587], [13.642, 0.022, 2.552], [6.645, 2.896, 9.771], [9.695, 5.565, 9.12], [7.809, 8.274, 4.826], [2.864, 2.184, 2.582], [3.119, 2.549, 9.114], [0.724, 4.603, 8.423], [8.889, 8.468, 12.995], [10.902, 1.556, 9.007], [11.076, 8.14, 14.151], [13.546, 6.995, 11.073]], "Sb": [[5.663, 3.78, 5.371], [7.964, 2.985, 13.576], [11.727, 14.404, 11.823], [1.466, 11.648, 8.712], [5.113, 12.361, 6.545], [13.103, 13.445, 6.523], [7.917, 4.176, 1.506], [0.003, 0.673, 11.701], [4.548, 5.622, 3.37], [11.114, 9.181, 7.331], [3.696, 9.537, 15.058], [14.191, 4.224, 1.951], [3.374, 9.287, 5.957], [14.985, 8.817, 14.322], [6.614, 9.817, 9.688], [1.285, 11.013, 2.756]], "Te": [[0.666, 1.942, 8.337], [4.165, 1.489, 4.737], [14.867, 8.73, 2.199], [3.258, 2.895, 11.698], [11.922, 10.609, 14.117], [5.252, 9.279, 12.198], [11.545, 0.563, 6.36], [9.79, 14.243, 9.587], [7.131, 6.687, 9.555], [0.99, 3.568, 3.817], [13.229, 5.776, 4.668], [11.172, 8.195, 10.329], [6.182, 12.67, 9.816], [9.919, 1.624, 0.007], [2.745, 15.009, 11.481], [0.247, 5.031, 11.065], [2.817, 13.787, 7.438], [14.545, 14.12, 13.834], [12.162, 1.889, 11.692], [11.798, 13.447, 2.202], [9.175, 10.215, 11.018], [3.59, 9.277, 2.762], [1.882, 6.921, 14.379], [12.384, 2.28, 3.094], [15.193, 14.953, 4.598], [1.5, 11.146, 14.667], [8.021, 1.149, 11.286], [3.893, 12.984, 4.024], [12.316, 4.279, 8.407], [7.307, 14.203, 6.14], [2.183, 12.226, 11.422], [5.171, 1.104, 8.463], [9.828, 10.888, 0.829], [7.534, 14.791, 2.632], [6.809, 6.775, 2.142], [5.719, 1.018, 14.513], [11.455, 12.095, 8.532], [11.724, 9.859, 4.475], [8.582, 3.213, 7.966], [0.09, 9.044, 11.392], [0.505, 11.036, 5.516], [1.609, 7.102, 5.429], [5.824, 5.436, 13.284], [4.98, 12.319, 0.073], [10.652, 4.965, 1.285], [9.84, 4.646, 12.013], [12.964, 6.36, 13.664], [8.527, 13.451, 13.534], [13.992, 8.238, 7.92], [10.375, 7.752, 1.422], [14.877, 2.861, 14.836], [3.185, 9.421, 8.799], [3.304, 4.945, 7.978], [8.274, 10.255, 6.903], [2.315, 0.013, 1.211], [5.595, 7.434, 6.154], [9.684, 6.686, 6.479], [7.443, 9.961, 14.535], [8.213, 3.336, 4.196], [7.647, 10.857, 3.238], [4.246, 3.833, 1.145], [14.033, 13.876, 10.137]]}}, "run_times": ["melt and quench on a learned NEP in LAMMPS, and an anneal on PET-MAD-S 1.6, 6 runs (96 to 104 atoms): 1,135 to 1,583 s each on 4 vCPUs (AMD EPYC).", "r²SCAN+rVV10 relaxation in VASP, 5 runs (96 to 104 atoms): 1,068 to 2,344 s each on 16 vCPUs (AMD EPYC, Intel Xeon).", "r²SCAN response to a field in VASP, 3 runs (96 to 104 atoms): 2,784 to 4,110 s each on 16 vCPUs (AMD EPYC).", "r²SCAN+rVV10 force constants in VASP, 3 runs (96 to 104 atoms): 434 to 1,099 s each on 16 vCPUs (AMD EPYC).", "r²SCAN+rVV10 elastic constants in VASP, 5 runs (96 to 104 atoms): 1,196 to 2,015 s each on 16 vCPUs (AMD EPYC, Intel Xeon).", "HSE06 levels in VASP, 3 runs (96 to 104 atoms): 215 to 376 s each on 16 vCPUs (AMD EPYC, Intel Xeon).", "r²SCAN optical spectrum in VASP, 3 runs (96 to 104 atoms): 439 to 1,000 s each on 16 vCPUs (AMD EPYC, Intel Xeon)."]}